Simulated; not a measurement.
{"formula": "Mg2TaN3", "space_group": "C2/m", "property": "point defect", "of": {"defect": "interstitial Mg"}, "method": {"name": "HSE06 supercell at one k-point, with the atoms held where r²SCAN left them after a search in PBEsol, and corrected for its size", "program": "VASP 6.6.1, with our DFT code for the band gap and the permittivities, and pydefect 0.10.1 for the correction", "known_error": "This sort of defect wasn't checked systematically, but donors' levels deeper than 0.1 eV were 0.3 eV from measured ones on average, and anion vacancies' 0.5 eV."}, "notes": ["Charges from +2 to 0 were calculated, in a supercell of 96 atoms whose images lie 10.7 Å apart. There, at one mean-value k-point, away from Γ, VASP relaxed six defect structures with PBEsol, and then, with r²SCAN, the best at each charge that the defect held. A relaxation stops, often at its first step in the second functional, once it is predicted to gain under 4 meV more in the first or 8 meV in the second, and that gain is counted. One that runs out of steps may have up to 50 meV left. The size correction (after Kumagai and Oba) uses a static permittivity of 22 to 81 by axis.", "Only its likeliest places were calculated, so a lower one may have been missed. Only the nearest neighbours are listed, so longer bonds may be left out.", "A shallow level's depth isn't the hybrid's own, since the model takes its mass and permittivity from the study in r²SCAN.", "The remaining notes are on the crystal's structure and ground state.", "The gap in r²SCAN is typically 20 to 30% too narrow, by our tests."], "caution": "Some of these results are doubtful; see the notes after them.", "structure": {"cell": {"a": 5.35, "b": 9.251, "c": 5.351, "beta": 109.64}, "sites": [["Mg", "2a", 0, 0, 0], ["Mg", "2d", 0, 0.5, 0.5], ["Mg", "4g", 0, 0.3372, 0], ["Ta", "4h", 0, 0.168, 0.5], ["N", "4i", 0.2308, 0, 0.7377], ["N", "8j", 0.2479, 0.1743, 0.2672]], "relaxed_in": "r²SCAN", "starting_structure": "a guess, made by putting other elements into another crystal's structure, and relaxing or resizing it with learned potentials"}, "values": {"host_band_gap_eV": 2.13, "stable_charges": [2, 1, 0], "further_charges_may_be_stable": true, "transition_levels": [{"charges": "+2/+1", "above_valence_band_eV": 2.13, "below_conduction_band_eV": 0.0, "kind": "shallow donor"}, {"charges": "+1/0", "above_valence_band_eV": 2.13, "below_conduction_band_eV": 0.0, "kind": "shallow donor"}]}, "ground_state": {"method": "r²SCAN", "program": "our DFT code", "energy_above_hull_meV_per_atom": 0, "magnetic_order": "none"}, "notes_on_the_results": {"notes": ["VASP then ran HSE06 on two of the defect's structures and on the perfect cell, with the atoms held. Those are the states that were stable in r²SCAN or might become so, and the hybrid hasn't tested any other charge. The valence-band top is the perfect cell's highest level, moved by r²SCAN's step from its k-point to the true top, and the gap of 2.1 eV is HSE06's by our DFT code. These values leave out spin–orbit coupling, which narrows the ground state's gap by 0.03 eV.", "As the Fermi level rises through the gap, the defect's charge goes from +2 to +1, then 0. (+2/+1) is shallow: no deeper state of its electron was found, and a hydrogen-like model with a calculated band mass of 0.42 free-electron masses binds it by under 0.01 eV. (+1/0) is shallow: no deeper state of its electron was found, and a hydrogen-like model with a calculated band mass of 0.42 free-electron masses binds it by under 0.01 eV. No negative state was found to be stable in the gap.", "Counting from the valence-band top, the study from r²SCAN's energies, in the same gap, has (+2/+1) shallow, under 0.01 eV from the conduction-band bottom by a hydrogen-like model; (+1/0) shallow, under 0.01 eV from the conduction-band bottom by a hydrogen-like model.", "At a charge of +2, it has 4 N at 1.95 to 1.98 Å and 4 Mg at 2.33 Å.", "In HSE06 some of the charge is in a band at a charge of +1, so that state is left out.", "No run was made at a negative charge, since the search stops where PBEsol shows no level of the defect's own for more electrons, so such a state isn't ruled out.", "These further numbers aren't settled. A state at a charge of +1 isn't counted, since some of the charge is in a band. If it is counted, then by HSE06's own states, at +2 and +1, (+2/+1) lies 0.21 eV inside the conduction band. The energy of so spread an electron depends on the cell. At its one k-point, the perfect crystal's lowest empty level lies 0.41 eV above the conduction-band bottom, and the electron gains up to 0.13 eV by exchange with itself."]}, "run_times": {"this_property": ["Our DFT code, r²SCAN single point (12 atoms, 84 k-points): 6 s on 4 vCPUs (AMD EPYC).", "Our DFT code, HSE06 single point with band energies (12 atoms, 84 k-points, bands at 2 k-points): 51 s on 16 vCPUs (AMD EPYC).", "Our DFT code, r²SCAN single point with band energies (12 atoms, 180 k-points, bands at 4 k-points): 6 s on 4 vCPUs (AMD EPYC).", "Our DFT code, r²SCAN DFPT Γ-point phonons, permittivity and Born charges with their ground state (12 atoms, 5×5×5 k-mesh, further k-points of its own for the field's response): 26 s on 16 vCPUs (AMD EPYC).", "pydefect, finite-size charge corrections, 7 runs: 2 to 4 s each on 4 vCPUs (AMD EPYC), summing to 22 s.", "Its runs, timed or not, include those on the perfect crystal, and the semilocal search for the defect's structures."]}}